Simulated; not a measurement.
{"subject": "A step of wet etching: the Ge–Ge bond of Ge(OH)–Ge at a corner of a ten-atom cage cut from germanium and capped with H, as on a (111) face, attacked in water by F⁻, with 3 further water molecules", "context": "The cluster is a free molecule that stands for one site of germanium, with no lattice to hold it. The etchant is met in ammonium fluoride and buffered HF. Clusters and etchants are crossed systematically, so this needn't be a workable etch, and one step's rate isn't a film's etch rate.", "cluster_smiles": "[OH][Ge:1]12[GeH2][GeH]3[GeH2][GeH]([GeH2][GeH]([GeH2]3)[GeH2:2]1)[GeH2]2", "etchant_smiles": "[F-:3]", "numbered_atoms": "1 is the centre, 2 leaves it, and 3 or an atom like it attacks. Protons on N, O, S and halogens are free to move, so the names are of the starting forms.", "total_charge": -1, "method": {"search": "A learned potential (OrbMol-v2), with a correction for the solvent that we fitted to DFT, searched at random for the complexes, intermediates and saddles, with protons passing directly or by way of the other molecules. It kept only paths on which the named etchant breaks the named bond, though a water may bind the centre too, and which leave the cluster's other bonds whole. So an attack by another of the molecules, on another bond or on a capping group may be faster. Most of that search ran on a quicker network that we taught to copy the potential, which then refined the lowest. All structures are closed shells, so no path by way of radicals, or of the solid's own electrons and holes, was searched.", "structures_and_vibrations": "B3LYP-D4 in PySCF, in a C-PCM continuum of water with SMD's radii (but at least 2 Å for metals), then converged the lowest candidates, followed each saddle downhill to both its ends by relaxations in short steps, and gave the vibrations, by differences of its forces. Its basis is def2-SVP on H to F, and def2-TZVP on heavier atoms without the main groups' f functions, with diffuse functions on N, chalcogens and halogens. Every structure, vibration and energy here is from DFT or beyond. ", "energies": "Final energies are single points by PySCF, in the def2-TZVPD basis with density fitting, in SMD's continuum of water at 25 °C, with SMD18's radii for Br and I and at least 2 Å for each metal. Elements past Kr have def2's scalar-relativistic core potentials, and there is no other relativity, no spin–orbit coupling and no counterpoise correction. The second continuum is C-PCM, with 1.2 times the van der Waals radii (1.32 Å for H, and at least 2.4 Å for metals) and no surface tensions. The values in a vacuum are on the same structures. There most ions with two or more negative charges don't bind their last electrons, which only the basis holds in.", "charges_and_bond_orders": "Charges, Wiberg's bond orders (both in intrinsic atomic orbitals) and frontier levels are ωB97M-V's in SMD. Atoms are numbered by their lines in that point's own structure, and angles are in degrees.", "free_energies": "A free energy adds to each method's energy the zero-point and thermal terms of a rigid rotor and harmonic oscillator, with Grimme's free-rotor entropy for soft modes, at 1 mol/L. Each state is the lowest arrangement that was found for it, with no symmetry number or entropy of conformers, so values are for one bond. Changes of conformer and of hydrogen bonds, the moves of protons away from an intermediate's centre or within the reactants' and products' complexes, and a metal's uptake of water are all taken to be fast.", "barriers_and_rates": "The barrier is the largest rise in free energy along the path, from the separate reactants, their complex, or any intermediate that is reached before that rise's top. B3LYP-D4, with estimated thermal terms, judges which minima off the path are so reached. But where such a minimum seemed deep enough to raise the barrier, and its way in lay within about 30 kJ/mol of that top, ωB97M-V at 25 °C settles it for all methods. Every method's barrier is along the path that is lowest by ωB97M-V, which needn't be its own lowest. Rates are Eyring's, with no tunnelling or recrossing. The continuum is that of pure water at 25 °C at every temperature, which is a rough stand-in for a hot or concentrated bath, and its own entropy is counted in the energy. Bringing molecules together costs a gas's entropy here, so a barrier from the separate reactants probably grows too fast with temperature, by roughly 15 kJ/mol in 100 K, and these rates give no reliable activation energy."}, "known_errors": "These calculations missed their check against measurements, in every method. On 31 measured rates of molecules in water, ωB97M-V's barriers are 13 kJ/mol (17%) off on average, which is over a hundredfold in rate. It orders 49 of 53 clearly different pairs of molecules' rates rightly, but its differences are about as far off as the measured ones are large. Against 19 etch rates of Si, Ge and their compounds, each taken as one site's barrier, it's 27 kJ/mol (30%) off, and orders only 16 of 21 clear pairs rightly, so it doesn't predict selectivities. Its 22 activation energies are 30 kJ/mol (51%) too low on average. No molecule tested an oxidation, fluoride's attack on Si, or any bond of Si or Ge but Si–O, and nothing tested HfO₂, ZrO₂, a low-k film or any III–V compound but AlN. For bonds of Ge, ωB97M-V rightly makes SiGe slower than Si in TMAH, but with a barrier 40 kJ/mol (46%) too high. That of Ge in H₂O₂ is 57 (83%) too high, which wrongly makes it slower than Si there, though it really etches far faster. In our own tests, three new searches in place of the one, with an earlier and less thorough way of following them up, moved 102 barriers by 4 kJ/mol (6%) on average, 13 of them by over 10, and by at most 26. Converging and vibrating the structures again in a triple-zeta basis on every atom moved 21 smaller cases' barriers by 1.2 kJ/mol (1.4%) on average, and by at most 4. The forces leave out the grid's response. Adding it, on a finer grid, moved 34 structures' free energies by 0.3 kJ/mol on average (0.4% of a typical barrier), and by at most 3.", "separate_reactants": {"about": "The zero of every level is the cluster alone at 1 mol/L, and the etchant together with its waters at 1 mol/L, each in the continuum.", "cluster": {"centre": "Ge2", "centre's_charge": 0.48, "centre's_neighbours": [{"atoms": "Ge2–Ge10", "group": "GeH₂(Ge), which leaves", "length_ang": 2.448, "bond_order": 0.95, "charge": 0.14}, {"atoms": "Ge2–O1", "group": "OH", "length_ang": 1.857, "bond_order": 0.73, "charge": -0.88, "hydrogen_bonds_accepted": 0, "angle_from_the_leaving_atom": 110}, {"atoms": "Ge2–Ge3", "group": "GeH₂(Ge)", "length_ang": 2.441, "bond_order": 0.97, "charge": 0.16, "angle_from_the_leaving_atom": 111}, {"atoms": "Ge2–Ge11", "group": "GeH₂(Ge)", "length_ang": 2.448, "bond_order": 0.95, "charge": 0.14, "angle_from_the_leaving_atom": 110}], "highest_filled_eV": -8.569, "lowest_empty_eV": 0.676}, "etchant_with_its_waters": {"molecules": "F⁻ + 3 H₂O", "highest_filled_eV": -11.043, "imaginary_modes_counted_as_real_per_cm": ["44i"]}}, "mechanism": "direct: no adduct of the new group was found to lie on the path", "lowest_path_found": [{"point": "the reactants' complex", "molecules": "Ge₁₀H₁₆O + F⁻ + 3 H₂O", "free_energy_at_25_C_kJ_per_mol": {"ωB97M-V": 26.5, "PBE0-D3(BJ)": 24.1, "r²SCAN-D4": 21.3, "LC-ωPBE-D3(BJ)": 28.7, "ωB97M-V in C-PCM": 28.3}, "energy_without_thermal_terms_by_ωB97M-V_kJ_per_mol": -46.2, "centre": "Ge2", "centre's_charge": 0.47, "centre's_neighbours": [{"atoms": "Ge2–Ge10", "group": "GeH₂(Ge), which leaves", "length_ang": 2.449, "bond_order": 0.95, "charge": 0.13}, {"atoms": "Ge2–O1", "group": "OH", "length_ang": 1.843, "bond_order": 0.75, "charge": -0.87, "hydrogen_bonds_accepted": 1, "angle_from_the_leaving_atom": 111}, {"atoms": "Ge2–Ge3", "group": "GeH₂(Ge)", "length_ang": 2.443, "bond_order": 0.96, "charge": 0.15, "angle_from_the_leaving_atom": 110}, {"atoms": "Ge2–Ge11", "group": "GeH₂(Ge)", "length_ang": 2.449, "bond_order": 0.95, "charge": 0.15, "angle_from_the_leaving_atom": 111}]}, {"point": "held point 1", "what": "No lower saddle was found for this part, in which Ge2–F12 forms and Ge2–Ge10 breaks. In its place this is the structure relaxed with Ge2–Ge10 held apart, from which DFT falls to the bonded side when it's let go.", "force_left_on_that_bond_eV_per_ang": 0.05, "free_energy_at_25_C_kJ_per_mol": {"ωB97M-V": 108.5, "PBE0-D3(BJ)": 120.0, "r²SCAN-D4": 110.0, "LC-ωPBE-D3(BJ)": 140.2, "ωB97M-V in C-PCM": 94.0}, "energy_without_thermal_terms_by_ωB97M-V_kJ_per_mol": 42.4, "centre": "Ge2", "centre's_charge": 0.92, "centre's_neighbours": [{"atoms": "Ge2–Ge10", "group": "GeH₂(Ge), which leaves", "length_ang": 3.998, "bond_order": 0.04, "charge": -0.39}, {"atoms": "Ge2–O1", "group": "OH", "length_ang": 1.818, "bond_order": 0.79, "charge": -0.84, "hydrogen_bonds_accepted": 1, "angle_from_the_leaving_atom": 92}, {"atoms": "Ge2–Ge3", "group": "GeH₂(Ge)", "length_ang": 2.452, "bond_order": 0.94, "charge": 0.17, "angle_from_the_leaving_atom": 77}, {"atoms": "Ge2–Ge11", "group": "GeH₂(Ge)", "length_ang": 2.457, "bond_order": 0.93, "charge": 0.14, "angle_from_the_leaving_atom": 74}, {"atoms": "Ge2–F12", "group": "F", "length_ang": 1.865, "bond_order": 0.52, "charge": -0.59, "hydrogen_bonds_accepted": 1, "angle_from_the_leaving_atom": 169}]}, {"point": "intermediate 1", "what": "an intermediate with the bond broken and a new group on the centre", "molecules": "Ge₁₀H₁₆OF⁻ + 3 H₂O", "free_energy_at_25_C_kJ_per_mol": {"ωB97M-V": 99.0, "PBE0-D3(BJ)": 107.2, "r²SCAN-D4": 96.9, "LC-ωPBE-D3(BJ)": 130.5, "ωB97M-V in C-PCM": 85.9}, "energy_without_thermal_terms_by_ωB97M-V_kJ_per_mol": 27.6, "centre": "Ge2", "centre's_charge": 0.93, "centre's_neighbours": [{"atoms": "Ge2–Ge10", "group": "GeH₂(Ge), which leaves", "length_ang": 4.045, "bond_order": 0.04, "charge": -0.35}, {"atoms": "Ge2–O1", "group": "OH", "length_ang": 1.822, "bond_order": 0.77, "charge": -0.84, "hydrogen_bonds_accepted": 1, "angle_from_the_leaving_atom": 83}, {"atoms": "Ge2–Ge3", "group": "GeH₂(Ge)", "length_ang": 2.455, "bond_order": 0.93, "charge": 0.14, "angle_from_the_leaving_atom": 76}, {"atoms": "Ge2–Ge11", "group": "GeH₂(Ge)", "length_ang": 2.451, "bond_order": 0.94, "charge": 0.15, "angle_from_the_leaving_atom": 81}, {"atoms": "Ge2–F12", "group": "F", "length_ang": 1.851, "bond_order": 0.53, "charge": -0.63, "hydrogen_bonds_accepted": 0, "angle_from_the_leaving_atom": 177}]}, {"point": "saddle 1", "what": "Between the two ends of its descents, H16 moves from O1 to Ge10.", "unstable_mode_per_cm": "1417i", "that_mode_mostly_changes": ["O1–H16", "Ge10–H16"], "free_energy_at_25_C_kJ_per_mol": {"ωB97M-V": 141.9, "PBE0-D3(BJ)": 140.4, "r²SCAN-D4": 121.7, "LC-ωPBE-D3(BJ)": 158.5, "ωB97M-V in C-PCM": 132.4}, "energy_without_thermal_terms_by_ωB97M-V_kJ_per_mol": 88.8, "centre": "Ge2", "centre's_charge": 0.96, "centre's_neighbours": [{"atoms": "Ge2–Ge10", "group": "GeH₃(Ge), which leaves", "length_ang": 4.099, "bond_order": 0, "charge": -0.1}, {"atoms": "Ge2–O1", "group": "O", "length_ang": 1.78, "bond_order": 0.86, "charge": -0.9, "hydrogen_bonds_accepted": 3, "angle_from_the_leaving_atom": 44}, {"atoms": "Ge2–Ge3", "group": "GeH₂(Ge)", "length_ang": 2.45, "bond_order": 0.93, "charge": 0.14, "angle_from_the_leaving_atom": 113}, {"atoms": "Ge2–Ge11", "group": "GeH₂(Ge)", "length_ang": 2.461, "bond_order": 0.92, "charge": 0.12, "angle_from_the_leaving_atom": 77}, {"atoms": "Ge2–F12", "group": "F", "length_ang": 1.854, "bond_order": 0.54, "charge": -0.59, "hydrogen_bonds_accepted": 1, "angle_from_the_leaving_atom": 137}], "other_changing_bonds": [{"atoms": "O1–H16", "length_ang": 1.305, "bond_order": 0.33}, {"atoms": "Ge10–H16", "length_ang": 1.781, "bond_order": 0.6}]}, {"point": "the products' complex", "molecules": "Ge₁₀H₁₆OF⁻ + 3 H₂O", "free_energy_at_25_C_kJ_per_mol": {"ωB97M-V": 62.5, "PBE0-D3(BJ)": 74.9, "r²SCAN-D4": 58.4, "LC-ωPBE-D3(BJ)": 69.8, "ωB97M-V in C-PCM": 63.3}, "energy_without_thermal_terms_by_ωB97M-V_kJ_per_mol": 13.4, "centre": "Ge2", "centre's_charge": 0.96, "centre's_neighbours": [{"atoms": "Ge2–Ge10", "group": "GeH₃(Ge), which leaves", "length_ang": 4.307, "bond_order": 0, "charge": 0.28}, {"atoms": "Ge2–O1", "group": "O", "length_ang": 1.755, "bond_order": 0.95, "charge": -0.96, "hydrogen_bonds_accepted": 3}, {"atoms": "Ge2–Ge3", "group": "GeH₂(Ge)", "length_ang": 2.462, "bond_order": 0.91, "charge": 0.11}, {"atoms": "Ge2–Ge11", "group": "GeH₂(Ge)", "length_ang": 2.458, "bond_order": 0.91, "charge": 0.11}, {"atoms": "Ge2–F12", "group": "F", "length_ang": 1.852, "bond_order": 0.53, "charge": -0.63, "hydrogen_bonds_accepted": 0}], "imaginary_modes_counted_as_real_per_cm": ["25i"]}], "barrier": {"at_25_C_kJ_per_mol": {"ωB97M-V": 141.9, "PBE0-D3(BJ)": 140.4, "r²SCAN-D4": 121.7, "LC-ωPBE-D3(BJ)": 158.5, "ωB97M-V in C-PCM": 132.4}, "range_over_the_methods_kJ_per_mol": 36.8, "that_range_as_percent_of_ωB97M-V's_barrier": 26, "by_ωB97M-V_it_runs": "from the separate reactants to saddle 1", "its_parts_by_ωB97M-V_kJ_per_mol": {"energy_in_a_vacuum": -17.7, "the_continuum": 106.5, "zero_point_energy": -6.7, "thermal_enthalpy": -1.5, "minus_T_times_entropy": 61.3}, "the_same_rise_by_the_structures'_B3LYP-D4_kJ_per_mol": 145.2}, "rates": [{"celsius": 25, "barrier_by_ωB97M-V_kJ_per_mol": 141.9, "log10_of_the_rate_per_second_with_1_mol_per_L_of_etchant": {"ωB97M-V": -12.1, "PBE0-D3(BJ)": -11.8, "r²SCAN-D4": -8.5, "LC-ωPBE-D3(BJ)": -15.0, "ωB97M-V in C-PCM": -10.4}, "log10_of_the_dilute_rate_constant_from_the_separate_reactants_by_ωB97M-V_L_per_mol_s": -12.1}, {"celsius": 80, "barrier_by_ωB97M-V_kJ_per_mol": 153.2, "log10_of_the_rate_per_second_with_1_mol_per_L_of_etchant": {"ωB97M-V": -9.8, "PBE0-D3(BJ)": -9.6, "r²SCAN-D4": -6.8, "LC-ωPBE-D3(BJ)": -12.2, "ωB97M-V in C-PCM": -8.4}}], "net_reaction": {"about": "That bond's reaction with the neutral reagent, between separate molecules in the continuum with no explicit water, each at 1 mol/L but for water, which is pure. Against eight measured equilibria, ωB97M-V's net reactions are 28 kJ/mol (109%) too favourable for the four in which HF replaces a borate's OH, and 6 (47%) off on average for the rest. Against the NBS tables (Wagman et al., J. Phys. Chem. Ref. Data 11, Suppl. 2, 1982), ωB97M-V in SMD hydrates a lone HF 14 kJ/mol (43%) too weakly, and a water 4 kJ/mol (16%) too strongly, which by itself makes the side with HF too high.", "smiles": "F + [OH][Ge]12[GeH2][GeH]3[GeH2][GeH]([GeH2][GeH]([GeH2]3)[GeH2]1)[GeH2]2 >> [OH][Ge]1([F])[GeH2][GeH]2[GeH2][GeH]([GeH3])[GeH2][GeH]([GeH2]2)[GeH2]1", "free_energy_at_25_C_kJ_per_mol": {"ωB97M-V": -13.9, "PBE0-D3(BJ)": 2.1, "r²SCAN-D4": -11.4, "LC-ωPBE-D3(BJ)": -7.5, "ωB97M-V in C-PCM": -5.6}, "energy_without_thermal_terms_by_ωB97M-V_kJ_per_mol": -41.8}, "other_saddles_or_held_points": {"about": "These are the structures' own B3LYP-D4 energies, with no thermal terms, above the reactants' complex. None is on the paths above.", "list": [{"between": ["the reactants' complex", "an adduct"], "is_a_saddle": true, "energy_kJ_per_mol": 83.6, "changing_bonds_ang": ["Ge–F 2.61"]}]}, "starts_in_the_search": 8622, "series": ["M(OH)–M′ in a ten-atom cage, as on a (111) face, in which what changes is the elements", "Ge(OH)–Ge at a corner of a ten-atom cage cut from germanium and capped with H, as on a (111) face with each etchant"], "structures_ang": {"the separate cluster": ["O -2.367 -2.558 2.099", "Ge -1.317 -1.378 1.122", "Ge 0.951 -1.684 1.972", "Ge 2.420 -0.168 0.742", "Ge 2.330 -0.697 -1.639", "Ge 0.052 -0.423 -2.472", "Ge -0.673 1.880 -2.111", "Ge -0.597 2.421 0.269", "Ge 1.684 2.134 1.089", "Ge -2.085 0.917 1.492", "Ge -1.434 -1.937 -1.259", "H -3.295 -2.496 1.823", "H 1.393 -3.155 1.782", "H 0.992 -1.381 3.489", "H 3.874 -0.337 1.261", "H 3.290 0.237 -2.418", "H 2.818 -2.147 -1.884", "H 0.004 -0.757 -3.987", "H 0.247 2.848 -2.898", "H -2.108 2.081 -2.660", "H -1.051 3.889 0.486", "H 1.761 2.498 2.593", "H 2.635 3.103 0.343", "H -2.073 1.244 3.006", "H -3.546 1.074 1.003", "H -1.014 -3.411 -1.478", "H -2.891 -1.798 -1.764"], "the reactants' complex": ["O -0.250 2.873 0.586", "Ge 0.033 1.186 -0.098", "Ge 2.300 1.240 -1.008", "Ge 2.816 -0.950 -1.959", "Ge 1.223 -1.455 -3.739", "Ge -1.047 -1.480 -2.841", "Ge -1.206 -3.171 -1.088", "Ge 0.383 -2.681 0.699", "Ge 2.645 -2.655 -0.221", "Ge -0.114 -0.497 1.675", "Ge -1.565 0.710 -1.892", "F -2.261 2.914 2.224", "O -0.837 2.265 4.277", "O 1.407 3.189 2.801", "O -3.997 1.195 1.362", "H -1.060 2.893 1.174", "H 2.408 2.340 -2.092", "H 3.308 1.601 0.109", "H 4.257 -0.933 -2.538", "H 1.337 -0.406 -4.873", "H 1.556 -2.831 -4.367", "H -2.057 -1.803 -3.976", "H -2.648 -3.216 -0.523", "H -0.914 -4.572 -1.682", "H 0.281 -3.774 1.797", "H 2.991 -4.044 -0.814", "H 3.676 -2.378 0.902", "H 0.905 -0.174 2.795", "H -1.518 -0.501 2.324", "H -1.484 1.813 -2.977", "H -3.022 0.722 -1.362", "H -0.781 1.298 4.277", "H -1.425 2.488 3.498", "H 0.731 2.866 3.435", "H 0.929 3.129 1.942", "H -3.323 1.854 1.690", "H -3.678 0.943 0.482"], "held point 1": ["O -2.600 -0.646 1.765", "Ge -1.643 -0.238 0.275", "Ge -0.980 -2.297 -0.880", "Ge 0.687 -1.767 -2.589", "Ge 0.443 0.576 -3.238", "Ge 1.179 2.044 -1.430", "Ge 3.432 1.439 -0.715", "Ge 3.448 -0.837 0.190", "Ge 2.939 -2.225 -1.762", "Ge 1.811 -1.187 2.050", "Ge -0.374 1.859 0.453", "F -3.044 0.341 -0.812", "O -4.471 2.340 0.415", "O -3.333 1.762 2.861", "O -1.241 -2.498 3.290", "H -2.845 0.181 2.255", "H -0.496 -3.330 0.154", "H -2.290 -2.829 -1.513", "H 0.358 -2.664 -3.814", "H 1.295 0.852 -4.503", "H -1.029 0.877 -3.617", "H 1.118 3.518 -1.915", "H 3.895 2.481 0.340", "H 4.381 1.618 -1.932", "H 4.964 -1.120 0.475", "H 3.013 -3.742 -1.431", "H 3.924 -2.006 -2.943", "H 2.516 -0.099 2.996", "H 2.657 -2.413 2.656", "H 0.330 1.909 1.824", "H -1.431 2.989 0.420", "H -3.994 1.664 -0.112", "H -4.180 3.189 0.049", "H -2.527 2.292 2.957", "H -3.740 2.074 2.015", "H -1.819 -1.864 2.803", "H -0.352 -2.245 2.965"], "intermediate 1": ["O 0.375 -3.052 -0.693", "Ge -0.602 -1.935 0.363", "Ge -2.248 -0.605 -0.882", "Ge -2.833 1.416 0.364", "Ge -2.447 1.030 2.744", "Ge -0.055 0.858 3.206", "Ge 1.158 2.773 2.294", "Ge 0.872 2.886 -0.139", "Ge -1.522 3.318 -0.429", "Ge 1.617 0.906 -1.474", "Ge 0.770 -1.243 2.272", "F -1.705 -3.195 1.150", "O 2.239 -1.680 -3.673", "O -0.240 -2.849 -3.356", "O 3.010 -2.502 -1.109", "H 2.068 -2.698 -0.868", "H -1.676 -0.286 -2.281", "H -3.480 -1.523 -1.078", "H -4.350 1.657 0.131", "H -3.053 2.199 3.561", "H -3.175 -0.259 3.204", "H 0.151 0.768 4.744", "H 2.655 2.601 2.675", "H 0.675 4.039 3.058", "H 1.565 4.224 -0.562", "H -1.890 3.555 -1.920", "H -2.014 4.581 0.331", "H 0.695 -0.076 -0.600", "H 2.906 0.626 -0.552", "H 0.660 -2.391 3.307", "H 2.241 -1.167 1.813", "H 0.622 -2.409 -3.563", "H 2.041 -0.746 -3.454", "H 0.074 -3.026 -1.638", "H -0.898 -2.137 -3.408", "H 2.610 -2.022 -2.824", "H 3.183 -1.633 -0.711"], "saddle 1": ["O 2.213 0.031 -0.577", "Ge 0.858 -0.606 -1.540", "Ge 0.257 -2.888 -0.881", "Ge -1.481 -2.718 0.822", "Ge -3.384 -1.675 -0.296", "Ge -2.935 0.701 -0.609", "Ge -2.782 1.687 1.616", "Ge -0.746 0.948 2.743", "Ge -0.745 -1.503 2.815", "Ge 1.259 1.910 1.672", "Ge -0.902 1.072 -1.917", "F 1.624 -0.781 -3.219", "O 3.582 2.057 -1.703", "O 2.323 1.762 -4.175", "O 3.106 -1.590 1.400", "H 1.819 0.882 0.329", "H 1.521 -3.642 -0.415", "H -0.299 -3.609 -2.132", "H -1.861 -4.162 1.252", "H -4.670 -1.835 0.553", "H -3.644 -2.390 -1.646", "H -4.102 1.346 -1.406", "H -2.801 3.234 1.509", "H -4.062 1.288 2.397", "H -0.914 1.358 4.240", "H -1.649 -1.990 3.980", "H 0.678 -2.021 3.168", "H 0.785 3.387 1.423", "H 2.207 2.108 2.910", "H -0.303 2.469 -1.636", "H -1.240 1.010 -3.426", "H 3.094 1.290 -1.290", "H 3.293 2.827 -1.190", "H 2.792 1.981 -3.337", "H 2.014 0.852 -4.011", "H 2.315 -1.770 1.929", "H 2.779 -1.022 0.652"], "the products' complex": ["O -0.808 0.878 2.953", "Ge 0.381 0.854 1.662", "Ge -0.131 2.458 -0.133", "Ge 1.119 1.998 -2.182", "Ge 3.126 0.717 -1.647", "Ge 2.542 -1.517 -0.859", "Ge 1.199 -2.665 -2.539", "Ge -0.855 -1.422 -2.970", "Ge -0.280 0.804 -3.786", "Ge -2.265 -1.269 -0.990", "Ge 1.264 -1.397 1.220", "F 1.877 1.648 2.413", "O 0.089 0.368 5.384", "O -2.254 -1.356 3.042", "O -2.702 2.682 2.646", "H -3.665 -0.732 -1.367", "H -1.655 2.465 -0.398", "H 0.239 3.862 0.410", "H 1.537 3.357 -2.806", "H 4.030 0.608 -2.900", "H 3.947 1.463 -0.565", "H 3.841 -2.324 -0.597", "H 1.995 -2.806 -3.861", "H 0.866 -4.099 -2.057", "H -1.673 -2.163 -4.062", "H -1.563 1.625 -4.065", "H 0.471 0.674 -5.135", "H -1.662 -0.311 0.050", "H -2.449 -2.646 -0.316", "H 0.100 -2.413 1.190", "H 2.158 -1.768 2.430", "H -0.266 -0.507 5.598", "H -0.242 0.554 4.452", "H -1.876 -1.920 2.351", "H -1.707 -0.516 2.993", "H -2.760 2.818 1.689", "H -1.968 1.998 2.754"]}, "run_times": ["search by a learned potential (OrbMol-v2) plus a model of solvation (37 atoms): 801 s on 32 vCPUs (Intel Xeon).", "convergence of saddles, with the descents to their ends, by B3LYP-D4 in C-PCM water, in PySCF, 5 runs (37 atoms): 2,856 to 9,793 s each on 32 vCPUs (AMD EPYC, Intel Xeon).", "relaxation of the lowest candidates by B3LYP-D4 in C-PCM water, in PySCF, 4 runs (29 to 37 atoms): 2,564 to 3,238 s each on 32 vCPUs (AMD EPYC, Intel Xeon).", "vibrations by B3LYP-D4 in C-PCM water, in PySCF, 19 runs (27 to 37 atoms): 1,517 to 4,725 s each on 32 vCPUs (AMD EPYC, Intel Xeon).", "def2-TZVPD single points in PySCF, in four functionals in SMD water, and in ωB97M-V also in C-PCM and a vacuum, 9 runs (27 to 37 atoms): 789 to 3,105 s each on 16 vCPUs (AMD EPYC, Intel Xeon).", "search by a learned potential (OrbMol-v2) plus a model of solvation, 3 runs (10 to 29 atoms): 43 to 627 s each on 16 vCPUs (AMD EPYC, Intel Xeon).", "relaxation of the lowest candidates by B3LYP-D4 in C-PCM water, in PySCF (27 atoms): 428 s on 16 vCPUs (AMD EPYC).", "relaxation of the lowest candidates by B3LYP-D4 in C-PCM water, in PySCF, 2 runs (2 to 10 atoms): 12 to 149 s each on 4 vCPUs (AMD EPYC, Intel Xeon).", "vibrations by B3LYP-D4 in C-PCM water, in PySCF, 2 runs (2 to 10 atoms): 7 to 75 s each on 4 vCPUs (AMD EPYC, Intel Xeon).", "search by a learned potential (OrbMol-v2) plus a model of solvation (2 atoms): 11 s on 4 vCPUs (AMD EPYC).", "def2-TZVPD single points in PySCF, in four functionals in SMD water, and in ωB97M-V also in C-PCM and a vacuum, 2 runs (2 to 10 atoms): 11 to 136 s each on 4 vCPUs (AMD EPYC, Intel Xeon)."]}